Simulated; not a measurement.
{"formula": "Sc5AsS5", "space_group": "C2/m", "property": "band gap", "method": {"name": "HSE06, without phonons or spin–orbit coupling", "program": "dft", "known_error": "In our tests HSE06 closed several narrow gaps, of up to 0.3 eV, and an optical one of 0.75 eV. A zero can also be false where the real crystal has a lower symmetry."}, "notes": ["The calculation keeps the crystal's symmetry, so it could miss a gap that needs orbitals or charges to order, or atoms to pair."], "structure": {"cell": {"a": 11.731, "b": 5.251, "c": 7.414, "beta": 108.35}, "sites": [["Sc", "2a", 0, 0, 0], ["Sc", "4i", 0.3338, 0, 0.66], ["Sc", "4i", 0.338, 0, 0.1771], ["As", "2b", 0, 0.5, 0], ["S", "2d", 0, 0.5, 0.5], ["S", "4i", 0.1684, 0, 0.3327], ["S", "4i", 0.1716, 0, 0.8402]], "relaxed_in": "r²SCAN", "starting_structure": "a guess, made by putting other elements into a known structure and scaling its cell"}, "values": {"band_gap_eV": 0.0}, "ground_state": {"method": "r²SCAN", "program": "dft", "energy_above_hull_meV_per_atom": 11, "band_gap_eV": 0.0, "magnetic_order": "none"}, "run_times": {"this_property": ["HSE06 single point with band energies (11 atoms, 75 k-points, bands at 9 k-points): 2.9 min on 16 vCPUs (AMD EPYC)."]}}